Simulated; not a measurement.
{"formula": "LiCe2HfS5", "space_group": "Cmc2_1", "property": "magnetic ground state among collinear orders", "method": {"name": "r²SCAN", "program": "dft", "known_error": "On compounds of Ce, Yb and the actinides in our tests, it told rightly whether a magnet has a net moment or is an antiferromagnet in 29 of 41, and gave moments to 30 of 43 that have no magnetic order. Its competing phases and elements may have used any of our builds. Put on one zero, their energies agreed within 0.13 meV per atom in nine of ten, but about one magnetic run in fifty ended in another state."}, "notes": ["The moments are spins alone, and a site's is that within a sphere whose radius is about 0.4 of its atom's shortest bond.", "A label such as Ce1 counts that element's sites, in the structure's order.", "The values with spin–orbit coupling rest on a further run, with no atom moved and the spins started along c. All the others leave it out. A small change in Ce's spin doesn't show that the coupling matters little.", "The polarisation is averaged over about 0.1 eV.", "r²SCAN leaves the 4f electron of trivalent Ce at the Fermi level, which can make an insulator a metal. A partly filled 4f shell has several states in r²SCAN, and a calculation can end in one that is up to 0.1 eV per atom above the lowest.", "r²SCAN can give a metal moments that are too large, or that the real one lacks, and can choose the wrong order.", "The moment on Ce is the spin alone, without the orbital moment, which opposes the spin and is usually larger."], "caution": "Some of these results are doubtful; see the notes after them.", "values": {"magnetic_order": "ferromagnetic", "kind_of_order_is_decided_in_this_method": false, "net_moment_μB_per_formula_unit": 2.26, "magnetisation_T": 0.14, "site_moments_μB": {"Ce1": 1.04, "Ce2": 1.07}, "spin_polarisation_at_fermi_level_percent": 83, "with_spin_orbit": {"sizes_of_spin_moments_μB": {"Ce": 1.04}, "net_spin_moment_μB_per_formula_unit": 2.23}, "without_it_on_the_same_k_points": {"sizes_of_spin_moments_μB": {"Ce": 1.06}, "net_spin_moment_μB_per_formula_unit": 2.25}, "list_of_orders_from_another_structure_or_filling": [{"order": "spins opposed in all of the Ce1–Ce1 pairs at 3.87 Å, none of the Ce1–Ce2 pairs at 4.15 Å, all at 5.68 Å and none at 5.98 Å", "energy_meV_per_magnetic_atom": -76}, {"order": "spins opposed in all of the Ce1–Ce1 pairs at 3.87 Å, none of the Ce1–Ce2 pairs at 4.15 Å, all at 5.68 Å and all at 5.98 Å", "energy_meV_per_magnetic_atom": -75}, {"order": "spins opposed in all of the Ce1–Ce1 pairs at 3.87 Å, all of the Ce1–Ce2 pairs at 4.15 Å, none at 5.68 Å and none at 5.98 Å", "energy_meV_per_magnetic_atom": -75}, {"order": "parallel spins", "energy_meV_per_magnetic_atom": 0}]}, "structure": {"cell": {"a": 3.902, "b": 16.454, "c": 11.75}, "sites": [["Li", "4a", 0, 0.0456, 0], ["Ce", "4a", 0, 0.3697, 0.1518], ["Ce", "4a", 0, 0.3912, 0.7668], ["Hf", "4a", 0, 0.3017, 0.4428], ["S", "4a", 0, 0.0045, 0.6814], ["S", "4a", 0, 0.1446, 0.4536], ["S", "4a", 0, 0.1904, 0.0912], ["S", "4a", 0, 0.2146, 0.7953], ["S", "4a", 0, 0.4462, 0.4]], "relaxed_in": "r²SCAN", "starting_structure": "a calculated one from the Alexandria database"}, "ground_state": {"method": "r²SCAN", "program": "dft", "energy_above_hull_meV_per_atom": 43}, "notes_on_the_results": {"notes": ["By their coarse meshes of k-points, the list's energies can be several meV off.", "The magnetic order is undecided, since the lowest states are too close to rank with confidence. One of them has a net moment of 1.2 μB per formula unit, and the values are for another. The pairs that S bridges at over 140° are Ce–S–Ce at 5.70 Å (166°) and 5.98 Å (164°).", "This is the lowest state found from 15 collinear starts. The list's distances and energies, per Ce, are from rougher runs with fewer k-points, on the structure to which parallel spins first relaxed. With the two compared states relaxed and with the full k-points, the best other state (spins opposed in none of the Ce1–Ce1 pairs at 3.87 Å, half of Ce1–Ce2 at 4.15 Å, half at 5.68 Å and half at 5.98 Å) lies 3.7 meV per Ce higher. The list leaves out further states, from −75 up.", "Parallel spins gain 88 meV per Ce by a distortion that changes the crystal's symmetry, to which an opposed order led, and the comparison allows for that. Much of that gain may come from another filling of the f orbitals, and not from the atoms' moves.", "The list is from before parallel spins gained 88 meV per Ce, so its differences hold much of that gain, and aren't couplings of the spins."]}}